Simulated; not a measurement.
{"material": "amorphous SiO₂/largely crystalline HfO₂ with an oxide layer of 50% B and 50% V", "family": "dipole layers between amorphous silica and largely crystalline hafnia", "design": {"dopant": "B", "codopant": "V", "share": 50}, "added_cations_1e14_per_cm2": {"B": 3.63, "V": 3.63}, "method": "Learned potentials made this structure. NEP89 quenched the two films, and PET-MAD relaxed them, and then, with every mass set to 25 u, melted the middle of the stack at 5000 K, held it at 3200 K for 4.5 ps, cooled it to 1400 K in 9 ps and then to 100 K, and relaxed it. r²SCAN at 500 eV (PAW, Γ point, dipole correction) then relaxed it for up to 12 steps, towards 0.12 eV/Å. Atoms tagged 0 stayed where the potentials put them, and those tagged 2 moved as one body. The undoped stacks' and crystalline oxides' values were calculated beforehand in the DFT code, with the same PAW files. A threshold shift is the vacuum step of a blank, which is the same stack with a layer of HfO₂, less this stack's.", "check_against_measurements": "This method missed its check: for six elements, differences between mean shifts were 0.32 V off, where 0.25 was allowed and predicting no change gives 0.44. That supports a large change's direction, and not its size. The other quantities are unchecked. No measured shift was compared for B. No measured shift was compared for V.", "limits": "There is no silicon channel, gate metal or fixed charge, and the layer was put at the interface by hand. The potentials have no explicit long-range electrostatics. PET-MAD's energies favour large dipoles more than r²SCAN's do, so it probably exaggerates differences between layers. The slab's free faces can set its gap. The melt's height is fixed by an assumed volume for each oxide, which the added thickness mostly repeats.", "note": "This is one small glass. Its step scatters from glass to glass by 0.6 to 1.2 V, depending on the layer, so only the mean of many is a prediction. A state's shares are as the DFT code divides it among the atoms, and another division would give other shares.", "zero_of_the_shifts": "The blank only adds HfO₂ to HfO₂, which should shift nothing, yet its vacuum step lies 0.26 ± 0.05 V from that of the stack with no layer, for an unknown cause. So the zero of these shifts is unsure by about that much, and those from the blank were mostly more negative than the measured ones. This layer's mean shift is negative from the blank and positive from the stack with no layer, so the calculation doesn't show which way it moves a threshold.", "threshold_shift_of_all_cells_V": {"mean": -0.164, "standard_error": 0.074, "cells": 119, "mean_from_the_stack_with_no_layer": 0.111}, "r2SCAN": {"vacuum_step_hafnia_less_silica_eV": -0.826, "slab_gap_eV": 2.264, "highest_filled_state_shares": {"Si": 0.0, "O": 0.94, "Hf": 0.06, "V": 0.01, "B": 0.0}, "lowest_empty_state_shares": {"Si": 0.0, "O": 0.27, "Hf": 0.04, "V": 0.68, "B": 0.01}, "threshold_shift_V": -0.654, "largest_force_left_eV_per_angstrom": 0.073, "dopants": {"B": {"effective_coordination_number": 2.96, "oxygen_bond_angstrom": 1.371, "share_of_its_oxygens_on_Si": 0.5, "share_of_its_oxygens_on_Hf": 0.33}, "V": {"effective_coordination_number": 3.88, "oxygen_bond_angstrom": 1.719, "share_of_its_oxygens_on_Si": 0.12, "share_of_its_oxygens_on_Hf": 0.71}}, "Si_O_Si_bridges": 43, "oxygens_on_one_Si": 10, "O_O_bonds": 0}, "structure_from_the_learned_potentials": {"cell_angstrom": [10.5, 10.5, 29.0], "elements": "Si O Si O O O O O O Si O O Si O O O Si O O O Si O O O Si O O O O O Si O Si Si Si Si Si Si O O O O O Si Si O O O Si O O Si O Si Si O O Si O Si O O O O Si O O O O O Si O O Hf O O O O O O O O Hf Hf O Hf O O Hf O O O O O O O O O Hf Hf Hf Hf Hf Hf Hf O Hf O O O O O Hf Hf Hf Hf O O O Hf O O O Hf O O O Hf O O O O O Hf Hf O O O O Hf O Hf O O O O V O O B O O O O B O V O V O O O O B B V O O", "tags": "001010011000010001111111000001010000111000110110110101100110010001101110211221221112112121212112221212111221111211212211222211222212122112121221111111111111111111111111", "positions_angstrom": [[4.132, 8.754, 5.762], [2.688, 8.373, 5.06], [10.451, 9.183, 11.897], [7.721, 10.191, 6.123], [10.029, 7.678, 11.439], [3.812, 10.216, 6.37], [1.936, 1.716, 5.88], [6.406, 2.604, 10.646], [2.551, 1.065, 10.615], [5.612, 3.394, 6.474], [0.353, 2.418, 7.97], [10.269, 0.332, 6.476], [8.254, 7.881, 8.297], [9.343, 2.508, 10.175], [8.756, 3.938, 7.732], [3.432, 5.638, 8.18], [9.342, 2.672, 8.564], [4.063, 3.173, 9.942], [4.128, 9.519, 11.432], [7.861, 7.191, 9.65], [4.252, 7.961, 11.056], [6.04, 5.126, 10.04], [7.99, 1.473, 12.254], [1.561, 6.123, 9.826], [0.407, 1.832, 6.432], [3.043, 1.366, 8.15], [9.001, 9.326, 8.28], [4.945, 4.82, 6.05], [0.233, 7.231, 5.382], [4.734, 5.351, 13.174], [9.237, 6.753, 5.82], [3.548, 7.847, 9.596], [8.638, 3.799, 6.106], [2.546, 6.866, 8.805], [3.883, 5.871, 6.625], [1.753, 7.31, 5.907], [1.521, 4.812, 10.794], [6.545, 2.208, 12.225], [1.542, 9.435, 11.734], [9.83, 2.774, 5.605], [2.514, 5.866, 5.73], [5.71, 3.415, 8.078], [0.058, 1.861, 12.426], [5.633, 4.378, 14.163], [7.04, 8.724, 5.904], [2.768, 6.891, 18.073], [9.635, 6.262, 13.638], [8.46, 1.379, 8.086], [5.583, 3.604, 9.672], [9.681, 10.358, 11.04], [4.424, 7.41, 6.65], [9.561, 6.221, 12.007], [5.634, 8.903, 5.1], [6.878, 6.383, 10.641], [9.356, 1.414, 11.395], [9.16, 6.843, 7.443], [8.917, 5.226, 5.392], [2.784, 2.264, 9.568], [0.046, 5.03, 11.471], [3.354, 1.25, 6.581], [6.888, 8.104, 7.426], [1.636, 3.415, 9.95], [7.098, 3.296, 5.809], [4.581, 2.198, 6.07], [8.854, 0.055, 7.236], [3.115, 0.612, 13.17], [5.305, 5.371, 19.828], [1.863, 7.658, 7.527], [7.986, 5.889, 11.719], [5.801, 7.494, 11.104], [2.816, 10.433, 11.718], [8.114, 7.74, 5.157], [9.078, 1.544, 23.886], [0.619, 10.447, 20.021], [2.424, 5.464, 20.229], [6.269, 1.541, 23.936], [9.079, 5.046, 23.883], [7.79, 8.461, 20.314], [1.339, 3.292, 22.124], [3.835, 8.542, 23.887], [1.395, 3.399, 14.364], [2.022, 4.322, 17.398], [7.749, 5.091, 16.959], [10.374, 10.29, 23.512], [3.386, 8.514, 15.768], [7.362, 10.23, 19.516], [3.83, 1.548, 23.882], [7.596, 1.792, 20.189], [7.707, 1.543, 22.413], [4.153, 2.97, 18.944], [3.87, 6.792, 21.927], [5.371, 0.578, 19.809], [9.085, 8.544, 23.886], [0.769, 3.661, 19.452], [6.907, 3.73, 18.117], [3.826, 5.046, 23.887], [6.268, 5.042, 23.937], [3.864, 3.299, 21.927], [9.253, 3.136, 19.633], [5.124, 6.793, 23.512], [8.742, 6.689, 19.752], [2.458, 5.044, 22.411], [5.838, 3.466, 19.746], [3.957, 6.736, 19.855], [2.839, 3.788, 15.668], [6.59, 3.293, 22.123], [10.376, 6.793, 23.508], [2.78, 2.014, 16.641], [6.72, 9.228, 17.888], [9.299, 10.204, 18.828], [10.343, 1.589, 20.438], [9.116, 3.292, 21.929], [1.053, 5.545, 18.722], [2.281, 2.486, 18.664], [7.706, 5.043, 22.412], [3.121, 0.046, 16.246], [9.118, 10.291, 21.928], [1.02, 5.043, 23.934], [9.324, 5.203, 15.759], [9.971, 0.635, 17.07], [1.019, 1.542, 23.94], [6.276, 8.544, 23.938], [6.593, 10.292, 22.12], [5.119, 3.293, 23.51], [9.235, 2.27, 17.826], [4.577, 0.486, 14.973], [6.594, 6.794, 22.126], [5.126, 10.291, 23.511], [1.343, 10.293, 22.124], [3.869, 10.29, 21.93], [2.433, 8.86, 20.309], [9.119, 6.794, 21.926], [9.883, 1.665, 15.186], [2.462, 8.544, 22.413], [2.455, 1.543, 22.413], [2.495, 1.115, 20.237], [0.074, 7.185, 19.442], [1.345, 6.795, 22.118], [9.438, 5.115, 18.409], [10.37, 3.292, 23.513], [7.558, 6.947, 17.919], [7.711, 8.543, 22.414], [1.026, 8.541, 23.936], [6.555, 5.078, 15.316], [1.181, 10.236, 15.707], [7.952, 4.866, 20.364], [3.727, 7.142, 16.628], [4.943, 8.562, 19.938], [3.458, 7.025, 12.11], [3.641, 5.704, 12.433], [0.689, 7.542, 15.546], [5.35, 7.306, 17.326], [3.651, 10.111, 18.114], [9.258, 9.408, 16.157], [6.552, 7.915, 17.708], [1.153, 0.676, 18.16], [4.021, 10.016, 19.825], [6.573, 3.534, 13.142], [10.409, 2.66, 13.972], [9.279, 3.938, 13.778], [3.507, 5.791, 15.671], [10.085, 9.303, 13.464], [5.393, 1.232, 12.803], [9.402, 5.185, 14.431], [4.412, 0.802, 13.669], [0.058, 8.958, 15.149], [4.58, 3.386, 14.88], [2.697, 4.812, 11.956]]}, "structure_after_r2SCAN": {"cell_angstrom": [10.5, 10.5, 29.0], "elements": "Si O Si O O O O O O Si O O Si O O O Si O O O Si O O O Si O O O O O Si O Si Si Si Si Si Si O O O O O Si Si O O O Si O O Si O Si Si O O Si O Si O O O O Si O O O O O Si O O Hf O O O O O O O O Hf Hf O Hf O O Hf O O O O O O O O O Hf Hf Hf Hf Hf Hf Hf O Hf O O O O O Hf Hf Hf Hf O O O Hf O O O Hf O O O Hf O O O O O Hf Hf O O O O Hf O Hf O O O O V O O B O O O O B O V O V O O O O B B V O O", "tags": "001010011000010001111111000001010000111000110110110101100110010001101110211221221112112121212112221212111221111211212211222211222212122112121221111111111111111111111111", "positions_angstrom": [[4.132, 8.754, 5.762], [2.688, 8.373, 5.06], [10.364, 9.254, 11.915], [7.721, 10.191, 6.123], [9.955, 7.763, 11.401], [3.812, 10.216, 6.37], [1.936, 1.716, 5.88], [6.29, 2.654, 10.673], [2.522, 1.128, 10.621], [5.612, 3.394, 6.474], [0.353, 2.418, 7.97], [10.269, 0.332, 6.476], [8.254, 7.881, 8.297], [9.272, 2.547, 10.173], [8.756, 3.938, 7.732], [3.432, 5.638, 8.18], [9.342, 2.672, 8.564], [3.984, 3.263, 9.881], [4.048, 9.571, 11.426], [7.814, 7.208, 9.644], [4.186, 8.018, 11.042], [5.993, 5.17, 10.024], [7.886, 1.57, 12.281], [1.52, 6.143, 9.792], [0.407, 1.832, 6.432], [3.043, 1.366, 8.15], [9.001, 9.326, 8.28], [4.945, 4.82, 6.05], [0.233, 7.231, 5.382], [4.637, 5.465, 13.074], [9.237, 6.753, 5.82], [3.538, 7.876, 9.563], [8.638, 3.799, 6.106], [2.546, 6.866, 8.805], [3.883, 5.871, 6.625], [1.753, 7.31, 5.907], [1.432, 4.847, 10.77], [6.423, 2.274, 12.255], [1.448, 9.517, 11.72], [9.83, 2.774, 5.605], [2.514, 5.866, 5.73], [5.71, 3.415, 8.078], [-0.064, 1.988, 12.443], [5.449, 4.506, 14.128], [7.04, 8.724, 5.904], [2.417, 7.199, 17.952], [9.619, 6.4, 13.613], [8.46, 1.379, 8.086], [5.523, 3.651, 9.659], [9.575, 10.433, 11.081], [4.424, 7.41, 6.65], [9.499, 6.31, 11.986], [5.634, 8.903, 5.1], [6.816, 6.429, 10.642], [9.252, 1.487, 11.422], [9.16, 6.843, 7.443], [8.917, 5.226, 5.392], [2.732, 2.304, 9.549], [-0.043, 5.103, 11.433], [3.354, 1.25, 6.581], [6.888, 8.104, 7.426], [1.559, 3.442, 9.943], [7.098, 3.296, 5.809], [4.581, 2.198, 6.07], [8.854, 0.055, 7.236], [3.009, 0.65, 13.188], [4.832, 5.73, 19.751], [1.863, 7.658, 7.527], [7.916, 5.966, 11.74], [5.729, 7.532, 11.109], [2.739, 10.485, 11.723], [8.114, 7.74, 5.157], [8.59, 1.879, 23.828], [0.21, 10.764, 19.951], [1.935, 5.796, 20.149], [5.78, 1.876, 23.878], [8.59, 5.381, 23.826], [7.327, 8.774, 20.255], [0.85, 3.628, 22.067], [3.346, 8.877, 23.829], [1.158, 3.692, 14.311], [1.732, 4.62, 17.334], [7.454, 5.364, 16.908], [9.885, 10.626, 23.455], [3.033, 8.794, 15.639], [6.953, 10.545, 19.461], [3.341, 1.884, 23.824], [7.145, 2.125, 20.131], [7.218, 1.878, 22.355], [3.793, 3.271, 18.913], [3.382, 7.127, 21.87], [4.942, 0.852, 19.737], [8.596, 8.879, 23.829], [0.368, 3.942, 19.316], [6.463, 4.086, 18.012], [3.338, 5.381, 23.83], [5.78, 5.377, 23.88], [3.375, 3.634, 21.869], [8.857, 3.419, 19.606], [4.635, 7.128, 23.455], [8.308, 7.01, 19.698], [1.969, 5.379, 22.353], [5.47, 3.849, 19.674], [3.472, 7.067, 19.806], [2.593, 4.064, 15.63], [6.101, 3.628, 22.066], [9.887, 7.128, 23.451], [2.479, 2.282, 16.57], [6.333, 9.534, 17.834], [8.9, 10.492, 18.795], [9.918, 1.902, 20.43], [8.627, 3.627, 21.872], [0.632, 5.836, 18.599], [1.926, 2.799, 18.578], [7.217, 5.378, 22.355], [2.838, 0.32, 16.177], [8.63, 10.626, 21.871], [0.531, 5.378, 23.876], [9.074, 5.404, 15.724], [9.545, 0.954, 17.044], [0.53, 1.877, 23.882], [5.787, 8.879, 23.881], [6.104, 10.627, 22.063], [4.63, 3.628, 23.453], [8.731, 2.555, 17.784], [4.425, 0.72, 15.027], [6.106, 7.129, 22.068], [4.638, 10.626, 23.453], [0.854, 10.628, 22.067], [3.38, 10.625, 21.872], [1.913, 9.211, 20.248], [8.63, 7.129, 21.869], [9.68, 1.95, 15.177], [1.973, 8.879, 22.355], [1.966, 1.878, 22.356], [2.085, 1.431, 20.17], [-0.361, 7.461, 19.357], [0.856, 7.13, 22.061], [9.02, 5.384, 18.38], [9.881, 3.627, 23.455], [7.193, 7.256, 17.83], [7.222, 8.878, 22.356], [0.537, 8.876, 23.878], [6.338, 5.298, 15.225], [0.881, 10.458, 15.733], [7.464, 5.185, 20.292], [3.382, 7.429, 16.511], [4.439, 8.879, 19.911], [3.318, 7.101, 12.049], [3.52, 5.785, 12.375], [0.306, 7.768, 15.843], [5.01, 7.63, 17.148], [3.196, 10.419, 18.064], [8.9, 9.724, 16.087], [6.195, 8.222, 17.601], [0.705, 1.077, 18.115], [3.563, 10.361, 19.789], [6.399, 3.586, 13.182], [10.208, 2.89, 13.925], [9.046, 4.13, 13.733], [3.201, 6.072, 15.54], [10.008, 9.338, 13.482], [5.282, 1.277, 12.813], [9.231, 5.366, 14.409], [4.295, 0.909, 13.699], [-0.225, 9.165, 15.242], [4.338, 3.605, 14.87], [2.593, 4.864, 11.936]]}, "run_times": ["melt and quench of 2 cells with the learned potential PET-MAD, 64 runs (168 atoms): 3,073 to 8,856 s each on 4 vCPUs (AMD EPYC, Intel Xeon).", "r²SCAN relaxation, 128 runs (168 atoms): 133 to 904 s each on 16 vCPUs (AMD EPYC, Intel Xeon).", "HSE06 single point, 4 runs (168 atoms): 426 to 1,150 s each on 16 vCPUs (AMD EPYC, Intel Xeon)."]}